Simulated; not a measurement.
{"formula": "Cs2MnRhH6", "space_group": "P-3m1", "property": "band gap", "method": {"name": "HSE06, without phonons or spin–orbit coupling", "program": "dft", "known_error": "In our tests HSE06 and r²SCAN disagreed on which magnets are half-metals, as on Co₂MnSi and Co₂FeSi, and we have no test of one spin's gap against measurement."}, "notes": ["The run keeps the crystal's symmetry, so it could miss a gap that needs orbitals or charges to order.", "HSE06 exaggerates a metal's splitting of the spins, and can make a half-metal of one that really has no such gap, or no moments.", "The remaining notes are on the crystal's structure and ground state.", "r²SCAN can give a metal moments that are too large, or that the real one lacks, and can choose the wrong order."], "caution": "The crystal's structure or ground state is in some doubt; see the notes after the results.", "values": {"band_gap_eV": 0.0, "gap_of_one_spin_eV": 3.61}, "structure": {"cell": {"a": 6.431, "c": 5.075}, "sites": [["Cs", "2d", "1/3", "2/3", 0.2758], ["Mn", "1a", 0, 0, 0], ["Rh", "1b", 0, 0, 0.5], ["H", "6i", 0.1209, 0.8791, 0.7155]], "relaxed_in": "r²SCAN", "starting_structure": "a calculated one, made by putting other elements into a structure from the Materials Project or the Crystallography Open Database and relaxing it with the learned potential PET-OMat"}, "ground_state": {"method": "r²SCAN", "program": "dft", "energy_above_hull_meV_per_atom": 45, "band_gap_eV": 0.0, "magnetic_order": "ferrimagnetic"}, "notes_on_the_results": {"notes": ["The valence and conduction bands overlap, by at least 0.04 eV.", "It is a half-metal in HSE06: the minority spin has a gap of 3.61 eV, with the Fermi level about 3.1 eV above the gap's lower edge.", "In r²SCAN it isn't a half-metal.", "The remaining notes are on the crystal's structure and ground state.", "In its magnetic order, a distortion strains the crystal by up to 0.4% and shifts atoms by up to 0.04 Å, which is averaged out in the structure that is given."]}, "run_times": {"this_property": ["HSE06 single point with band energies (20 atoms, 45 k-points, bands at 12 k-points, spin-polarised): 2.5 min on 16 vCPUs (Intel Xeon).", "HSE06 single point with band energies (20 atoms, 45 k-points, bands at 12 k-points, spin-polarised): 84 s on 32 vCPUs (Intel Xeon).", "PBEsol+U single point, 6 runs (20 atoms, 12 k-points, spin-polarised): 6 to 31 s each on 4 vCPUs, summing to 2.3 min.", "PBEsol+U search for the lowest filling of the orbitals (20 atoms, 12 k-points, spin-polarised, light settings): 6 s on 4 vCPUs (AMD EPYC).", "Together these used 94 vCPU-minutes."]}}